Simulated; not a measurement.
{"formula": "Ba2BiTaO6", "space_group": "C2/m", "property": "point defect", "of": {"defect": "Bi on Ta's site"}, "method": {"name": "r²SCAN supercell at one k-point, searched from several starting structures in PBEsol, corrected for its size, and set against HSE06's band edges", "program": "VASP 6.6.1, with our DFT code for the band edges and the permittivity, and pydefect 0.10.1 for the correction", "known_error": "This sort of defect wasn't checked systematically, but donors' levels deeper than 0.1 eV were 0.4 eV from measured ones on average, and anion vacancies' 0.6 eV; formation energies were 0.5 eV off for Schottky and Frenkel pairs, nearly all in halides, and a like calculation of neutral oxygen vacancies was 0.8 eV off."}, "notes": ["Charges from +2 to −2 were calculated, in a supercell of 60 atoms whose images lie 10.5 Å apart. There, at one mean-value k-point, away from Γ, VASP relaxed 14 defect structures with PBEsol, and then, with r²SCAN, the best at each charge that the defect held. A relaxation stops, often at its first step in the second functional, once it is predicted to gain under 4 meV more in the first or 8 meV in the second, and that gain is counted. One that runs out of steps may have up to 50 meV left. The size correction (after Kumagai and Oba) uses a static permittivity of 86 to 122 by axis.", "The band edges are HSE06's, by our DFT code, 3.5 eV apart. Aligned by the mean electrostatic potential, HSE06's valence-band top lies 0.50 eV below r²SCAN's, and its conduction-band bottom 0.20 eV above r²SCAN's, whose gap is 2.84 eV with the supercell's settings. These values leave out spin–orbit coupling, which narrows the ground state's gap by 0.59 eV. Unless it is said below, a deep level stays put while those edges move, so its depth changes by that edge's shift.", "An electron that might trap itself beside it wasn't sought. Only the nearest neighbours are listed, so longer bonds may be left out.", "The remaining notes are on the crystal's structure and ground state.", "With spin–orbit coupling a gap in r²SCAN is usually too narrow, so it needn't be nearer the real one than the gap without."], "caution": "Some of these results are doubtful; see the notes after them.", "values": {"stable_charges": null, "transition_levels": null, "formation_energy_with_fermi_level_at_valence_band_top_eV": null, "formation_energy_with_fermi_level_in_mid_gap_eV": null}, "structure": {"cell": {"a": 10.462, "b": 6.046, "c": 6.11, "beta": 125.29}, "sites": [["Ba", "4i", 0.2488, 0, 0.7442], ["Bi", "2a", 0, 0, 0], ["Ta", "2d", 0, 0.5, 0.5], ["O", "4i", 0.2712, 0, 0.2073], ["O", "8j", 0.0347, 0.2678, 0.3073]], "relaxed_in": "r²SCAN", "starting_structure": "a calculated one from the Materials Project"}, "ground_state": {"method": "r²SCAN", "program": "our DFT code", "energy_above_hull_meV_per_atom": 10, "magnetic_order": "none"}, "notes_on_the_results": {"notes": ["The defect's levels aren't settled, since at a charge of +2 the whole cell rearranged. Started from the same rearrangement, the perfect supercell falls by 0.11 eV in PBEsol, so at the search's rough settings the crystal itself isn't stable.", "The study goes on without counting those runs of the defect, so none of the numbers below is settled. That leaves no calculated state at a charge of +2, though one there may be stable. It may lie far lower, so any formation energy below may be far too high, and any charge beyond those that were calculated is a guess. As the Fermi level rises through the gap, the defect's charge goes from 0 to −2. (0/−2) lies 1.43 eV above the valence-band top and 2.10 eV below the conduction-band bottom. It takes more than one electron at once (negative U), and there the charge −1 lies 0.16 eV higher.", "At a charge of 0, it has 6 O at 2.11 Å, where Ta had 6 O at 2.00 Å. At a charge of −2, it has 6 O at 2.26 Å, where Ta had 6 O at 2.00 Å.", "Formation energy, not settled: −0.81 eV with the Fermi level in mid-gap (−0.15 eV at the valence-band top and −4.34 eV at the conduction-band bottom), under the conditions of growth that favour the defect most, with chemical potentials, counted from the elements at 0 K, of −1.72 eV for Bi and −9.58 eV for Ta, in equilibrium with solid Ba₂Bi₂O₅ from the Materials Project, solid BaBi₂O₄ (structure by analogy), solid Ba₅Ta₄O₁₅ from the Materials Project and solid BaBiO₃ from the Materials Project. Under the conditions that favour it least, it costs 1.15 eV more. Where the energy is below zero, the defect would form until it had moved the Fermi level. These energies put the crystal 10 meV per atom above its competing phases of other formulas, which is within the functional's error, so it is taken as level with them, which narrows the chemical potentials' range or fixes them.", "At a charge of 0 the defect can capture an electron from the conduction-band bottom, which frees 1.94 eV. Its luminescence isn't settled, since its levels aren't, so these numbers are only for information. The atoms then move, by 1.7 amu^½ Å in mass-weighted distance, and give 0.78 eV to phonons, so the emission peaks at 1.16 eV. Of that relaxation, 0.28 eV is the correction for the cell's size, mostly for the ions' polarisation beyond it. The motion and its forces are only those within the cell. By the forces that set off that motion, the phonons' mean energy is 67 meV, and so the Huang–Rhys factor is 12. That makes the band 0.54 eV wide at half its height in the cold, and 0.58 eV at 300 K. The two states' parabolas cross 0.43 eV up, which is the classical barrier to capture without light. Any error in HSE06's gap passes into these energies. This capture is at the level (0/−1), 1.59 eV above the valence-band top and 1.94 eV below the conduction-band bottom. That isn't among the levels above, since the state at a charge of −1 misses being stable by 0.16 eV where it comes nearest. In that state, with one unpaired electron and 61% of the atoms' spin on one Bi and six O, it has 6 O at 2.20 Å, where Ta had 6 O at 2.00 Å.", "At a charge of +2 at least one starting structure didn't settle, or rearranged the whole cell, and is left out.", "These further numbers aren't settled. A state at a charge of +2 isn't counted, since the whole cell rearranged. If it is counted, then by r²SCAN's own states, at +2, 0, −1 and −2, (+2/0) lies 0.62 eV above the valence-band top. A rearranged cell's energy may include the 0.11 eV that the perfect supercell gains too.", "The remaining notes are on the crystal's structure and ground state.", "Without spin–orbit coupling, a wide gap in r²SCAN of an oxide of Bi is typically within about 10% of the measured edge of absorption."]}, "run_times": {"this_property": ["Our DFT code, r²SCAN single point (10 atoms, 4×4×4 k-mesh): 7 s on 4 vCPUs (AMD EPYC).", "Our DFT code, HSE06 single point with band energies (10 atoms, 4×4×4 k-mesh, bands at 1 k-point): 62 s on 16 vCPUs (AMD EPYC).", "Our DFT code, r²SCAN single point with band energies (10 atoms, 5×5×5 k-mesh, bands at 4 k-points): 13 s on 4 vCPUs (AMD EPYC).", "Our DFT code, r²SCAN DFPT Γ-point phonons, permittivity and Born charges with their ground state (10 atoms, 105 k-points, further k-points of its own for the field's response): 30 s on 16 vCPUs (AMD EPYC).", "Our DFT code, r²SCAN DFPT Γ-point phonons with their ground state (10 atoms, 7×7×7 k-mesh): 33 s on 16 vCPUs (AMD EPYC).", "pydefect, finite-size charge corrections, 19 runs: 2 to 3 s each on 4 vCPUs, summing to 40 s.", "Its runs, timed or not, include those on the perfect crystal, and any on an element, but not those behind its hull of competing phases."]}}